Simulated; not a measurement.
{"step": "TaCp(CO)3* → Ta(CO)3* + (Cp)*", "abbreviations": {"Cp": "cyclopentadienyl, C5H5"}, "face": "Al₃Ta(110)", "about": "Part of a network of reactions for the thermal atomic layer deposition of Al3Ta on itself. The slab was cut from the crystal at rev-vdW-DF2's lattice (a = 3.846, c = 8.550 Å), and is 8.1 Å thick, with its lowest 57% of atoms held and Al outermost. In rev-vdW-DF2 it had the lowest surface energy of 23 endings of 9 low-index faces that aren't polar, each in its smallest cell, at chemical potentials midway between those of the film's equilibria with its two neighbouring solids. In rev-vdW-DF2's tests of this slab with Cl, CO and an adatom, a finer k-mesh than the energies' moved an energy of adsorption by up to 0.01 eV (0.7%), a wider cell (where the site was the same) by 0.01 eV (0.6%), and more held layers by 0.04 eV (2.3%), where the percentages are of those energies' mean size.", "method": "Plane-wave PAW DFT in our DFT code. rev-vdW-DF2 made the structures and vibrations, from starts that learned potentials proposed, and r²SCAN+rVV10, optB88-vdW and RPBE are single points on those structures. optB88-vdW is close kin to rev-vdW-DF2, so their agreement shows little, and RPBE has no dispersion, so it binds large fragments too weakly. A star marks what is adsorbed. Each fragment is alone in its cell on a clean face, where a film that grows is crowded and rough. Energies are electronic, with no zero-point energy unless they say so. The slab is Al88Ta24, with its lowest 64 atoms held, in a cell of 1.86 nm² by 27.5 Å, with a dipole correction. Its k-mesh is 2×2 shifted for structures and 3×3 shifted for energies, which are extrapolated from a Gaussian smearing of 0.2 eV. Each energy had a search for lower electronic states. rev-vdW-DF2's also tested for a magnet, and the other methods have spin only where it found one. Wavenumbers are with the slab held still, so by the reduced mass the stretch of a bond to one of its atoms is too low, by up to about half where that atom is much the lighter. Reactants and products are each at their lowest found, and apart, from runs that aren't among those timed here. Atoms count as bonded within 1.22 times the sum of their covalent radii plus 0.1 Å, and hollows of different stacking aren't told apart.", "search": "The learned potential PET-MAD began 32 scans, and refined the lowest, which it also tried at 24 other places. Another learned potential climbed from 32 copies of the lowest tops. DFT tried 2 of the lowest paths, and a lower one may exist. Moves between sites and conformers are taken to be faster than the step. One calculator jumped between all these structures, which is the likely cause of any warning on its trajectory's energy.", "known_errors": ["Against 15 barriers of small molecules on Ru, Rh, Ir and NiAl, derived from measurements (three are those of functionals that match molecular beams, one of them RPBE), the mean absolute error was 0.41 eV (46% of the mean size) in rev-vdW-DF2, 0.50 (55%) in r²SCAN+rVV10, 0.35 (39%) in optB88-vdW and 0.16 (18%) in RPBE. On average rev-vdW-DF2 put the 7 from the gas 0.56 eV (77%) too low, the 5 splittings on the surface 0.29 eV (31%) too low and the 3 recombinations 0.28 eV (22%) too high. In rev-vdW-DF2, 29 differences between them of over 0.2 eV (0.87 on average) were 58% off, and 86% had the right sign. So rev-vdW-DF2 missed our pass mark (0.2 eV and 25%, with differences under 50% off and 85% right in sign). RPBE met it. Trends between faces are barely tested. No measured case had a halogen, a precursor or a large ligand, or was on Mo or a silicide.", "In all 26 whole reactions that were checked against tabulated enthalpies (of metal halides, carbonyls and RuO₄), all four methods put the way from the gaseous precursor to the film too far uphill, by a mean 1.6 to 1.9 eV a molecule (47% to 57% of the mean size). Their spread doesn't show this error, and how it's shared among the steps is unknown.", "A random 162 steps were searched again on PET-MAD alone, about three times as hard and from another seed. In rev-vdW-DF2 its top was over 0.1 eV lower (about 14% of a typical barrier) in 24, and that much higher in 11. Only 10 of the lower ones were converged saddles that lead to the products, and those were at most 0.5 eV lower.", "As a test of the program alone, VASP made r²SCAN+rVV10 single points on the same structures for 1099 steps of smaller fragments without spin. Its barriers differed from our DFT code's by a mean 0.004 eV (0.6% of their mean size), and by at most 0.03."], "outcome": "On the lowest proposed path DFT couldn't converge this step's saddle, so the barrier is only an estimate, which may be too high or too low. The top is no stationary point: DFT relaxed it with its reacting coordinates held where PET-MAD's path was highest, and with springs on any other bond within the adsorbate that was about to part. ", "reaction_energy_eV": {"rev-vdW-DF2": 0.18, "r²SCAN+rVV10": 0.32, "optB88-vdW": 0.18, "RPBE": -0.37, "range": "0.69 eV, 263% of their mean size (0.14 eV without RPBE)", "signs": "differ, but only by RPBE's"}, "in_rev-vdW-DF2": {"apart": {"TaCp(CO)3*": "Ta to 2 Al and 1 Ta; C to 1 Al; C to 2 Al and 1 Ta; O to 2 Al", "Ta(CO)3*": "Ta to 5 Al", "(Cp)*": "C to 1 Al (×2)"}, "at_the_top": {"bonds_to_the_slab_Å": {"Ta1–Al(s)": [2.74, 2.75, 2.84, 3.01, 3.09], "Ta1–Ta(s)": [3.54], "C8–Al(s)": [2.5], "C14–Ta(s)": [2.05], "C14–Al(s)": [2.18, 2.22], "O15–Al(s)": [1.87]}, "own_bonds_Å": {"Ta1–C2": 2.4, "Ta1–C4": 2.63, "C2–C4": 1.43, "C4–C6": 1.42, "C6–C8": 1.41, "Ta1–C10": 2.7, "C2–C10": 1.42, "C8–C10": 1.45, "Ta1–C12": 2.04, "C12–O13": 1.17, "Ta1–C14": 2.66, "C14–O15": 1.32, "Ta1–C16": 2.06, "C16–O17": 1.17}, "bader_charge_e": -2.44, "bader_charges_e": {"Ta1": 0.92, "C2": -0.16, "C4": -0.12, "C6": -0.04, "C8": -0.27, "C10": -0.15, "C12": 0.53, "O13": -1.12, "C14": -0.57, "O15": -1.26, "C16": 0.66, "O17": -1.14}, "work_function_eV": {"clean": 4.01, "with_it": 4.21}, "d_band_centre_of_the_bonded_atoms_when_clean_eV": 0.47, "largest_move_of_a_slab_atom_Å": 0.26, "wavenumbers_cm-1": "47i 43 51 70 87 89 93 100 107 126 148 150 163 248 307 341 379 411 422 436 453 465 485 497 567 580 676 761 790 801 815 856 871 971 1001 1035 1053 1094 1161 1237 1314 1332 1393 1415 1839 1889 3091 3110 3120 3133 3148"}}, "notes": ["Whatever has over nine atoms other than H is in a wider cell than the rest. Each energy is taken against its own cell's clean slab."], "run_times": ["a search for a fragment's poses with the learned potential PET-MAD (129 atoms): 1,250 s on 16 vCPUs (Intel Xeon).", "a search for a step's saddles with the learned potential PET-MAD (129 atoms): 3,780 s on 16 vCPUs (AMD EPYC).", "rev-vdW-DF2 search for a saddle and its ends in our DFT code, with the learned potential PET-MAD choosing the steps (129 atoms): 7,635 s on 16 vCPUs (AMD EPYC).", "rev-vdW-DF2 relaxation of a slab in our DFT code (112 atoms): 74 s on 16 vCPUs (AMD EPYC).", "rev-vdW-DF2 single point on a slab in our DFT code, with a search for lower electronic states, 2 runs (112 atoms): 42 to 577 s each on 16 vCPUs (AMD EPYC).", "r²SCAN+rVV10 single point on a slab in our DFT code, with a search for lower electronic states, 2 runs (112 to 129 atoms): 231 to 257 s each on 16 vCPUs (AMD EPYC).", "optB88-vdW single point on a slab in our DFT code, with a search for lower electronic states, 2 runs (112 to 129 atoms): 103 to 137 s each on 16 vCPUs (AMD EPYC).", "RPBE single point on a slab in our DFT code, with a search for lower electronic states, 2 runs (112 to 129 atoms): 81 to 89 s each on 16 vCPUs (AMD EPYC, Intel Xeon).", "searches for saddles and their ends with a learned potential, and not DFT (129 atoms): 51 s on one shared H100.", "a run of our DFT code that needed more memory (129 atoms): 215 s on 16 vCPUs (AMD EPYC).", "rev-vdW-DF2 single point on a slab in our DFT code, with a search for lower electronic states (129 atoms): 319 s on 32 vCPUs (Intel Xeon).", "rev-vdW-DF2 force constants of an adsorbate by finite differences in our DFT code, 3 runs (129 atoms): 990 to 2,981 s each on 16 vCPUs (AMD EPYC, Intel Xeon)."]}